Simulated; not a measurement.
{"formula": "Mg3Pt3In", "space_group": "R-3m", "property": "electric field gradients and quadrupole couplings", "method": {"name": "r²SCAN", "program": "dft", "known_error": "These runs use's own PAW data, which differ from the ground state's."}, "notes": ["The gradients are for atoms at rest. Vzz is the tensor's principal value of largest size. A coupling is the size of eQVzz/h, for the isotope's tabulated quadrupole moment Q (Stone, IAEA, INDC(NDS)-0833, 2021).", "Spin–orbit coupling is left out, which can move the gradients at and beside Pt and In. In our tests it moved some heavy elements' by next to nothing, and Bi's in Bi₂Se₃ by over half.", "We haven't compared a gradient at Pt with measurement, so the known error doesn't cover it."], "caution": "Some of these results are doubtful; see the notes after them.", "values": {"sites": {"Mg": {"Vzz_1e21_V_per_m2": 2.44, "asymmetry": 0.11, "isotope": "25Mg", "quadrupole_coupling_size_MHz": 11.8, "highest_NQR_line_MHz": 3.52}, "Pt": {"Vzz_1e21_V_per_m2": 16.0, "asymmetry": 0.04, "Vzz_axis": "at 43° to its shortest bond (to Mg)"}, "In": {"Vzz_1e21_V_per_m2": 13.8, "asymmetry": 0.0, "isotope": "115In", "quadrupole_coupling_size_MHz": 258, "highest_NQR_line_MHz": 42.9}}}, "structure": {"cell": {"a": 8.952, "c": 5.471}, "sites": [["Mg", "9d", 0.5, 0, 0.5], ["Pt", "9e", 0.5, 0, 0], ["In", "3b", 0, 0, 0.5]], "relaxed_in": "r²SCAN", "starting_structure": "a calculated one from the Alexandria database"}, "ground_state": {"method": "r²SCAN", "program": "dft", "energy_above_hull_meV_per_atom": 87, "magnetic_order": "none"}, "notes_on_the_results": {"notes": ["Among the atoms of Pt, Vzz lies along 3 different directions.", "By Löwdin's projections in the DFT code, Pt's d orbitals hold 9.39 electrons, and dxy + dx²−y² − (dxz + dyz)/2 − dz² is −0.05, with z along the axis of Vzz. These counts move charge from anions to cations, so they compare only between sites with like neighbours, and to about 0.03 electron. A positive imbalance makes Vzz more positive, but uneven p orbitals, which aren't counted, often outweigh it.", "The gradient at Pt is what is left of large parts that cancel.", "At Mg and In, a coarser mesh of k-points may change the gradient by up to a quarter, or by 0.04 × 10²¹ V/m² where it is small."]}, "run_times": {"this_property": ["r²SCAN single point with electric field gradients (7 atoms, 15×15×15 k-mesh): 88 s on 4 vCPUs (Intel Xeon).", "r²SCAN single point with electric field gradients on a coarser k-mesh as a check (7 atoms, 1,372 k-points): 51 s on 4 vCPUs (Intel Xeon).", "r²SCAN single point (7 atoms, 9×9×9 k-mesh): 9 s on 4 vCPUs (AMD EPYC).", "Together these used 9.9 vCPU-minutes."]}}